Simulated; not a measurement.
{"formula": "K2PbHgO4", "space_group": "P2/m", "property": "orbital make-up of the electronic states", "method": {"name": "r²SCAN, with Löwdin's projections of the states", "program": "our DFT code", "known_error": "In our tests on 61 crystals, our DFT code and VASP agreed within 0.05 eV on a centre and 1 point on a share nine times in ten, but another choice of orbitals often changes a share by 10 to 60% of itself, and typically moves a centre by 0.1 eV, or by 0.3 for an early metal's d and 0.7 for a metal's p."}, "notes": ["Our DFT code projects the states on free atoms' orbitals, made orthogonal by Löwdin's method, and our own script averages over energy, so counts and shares are approximate.", "A shell's centre is the mean energy of the middle 80% of its filled states, over all its element's atoms, and its marks are the means around their 10% and 90% points. Its count includes its share of the bonds, so a formally empty shell has one too.", "What a shell has below the lowest energy that is counted, as in the 2s bands of N, O and F, is left out, so its count can be short.", "Energies are from the valence-band top, and states are counted down to −12 eV, or −17 for K 3p, Pb 6s and Hg 5d. A shell may have gaps between its marks, so its centre is a mean and needn't be a level. Weight in a distant band can pull a mark far out, and the centre too.", "The shares of the highest filled and the lowest empty state are means over any states that are degenerate with them. Those within 0.3 eV can differ, since a flatter band nearby can outweigh that state.", "These states are calculated without spin–orbit coupling, which would split Hg 5d and Pb 6p."], "caution": "Some of these results are doubtful; see the notes after them.", "values": {"filled_shells": {"K 3p": {"electrons_per_atom": 5.9, "centre_eV": -12.92, "lower_mark_eV": -13.5, "upper_mark_eV": -12.3}, "Pb 6s": {"electrons_per_atom": 1.0, "centre_eV": -7.3, "lower_mark_eV": -7.7, "upper_mark_eV": -6.2}, "Pb 6p": {"electrons_per_atom": 0.9, "centre_eV": -3.45, "lower_mark_eV": -5.1, "upper_mark_eV": -2.4}, "Hg 5d": {"electrons_per_atom": 9.9, "centre_eV": -5.32, "lower_mark_eV": -5.8, "upper_mark_eV": -3.0}, "O 2p": {"electrons_per_atom": 5.0, "centre_eV": -2.21, "lower_mark_eV": -4.9, "upper_mark_eV": -0.7}}, "shares_within_0.3_eV_of_the_valence_band_top_percent": {"O 2p": 80, "Hg 5d": 17, "the rest": 2}, "shares_within_0.3_eV_of_the_conduction_band_bottom_percent": {"O 2p": 38, "Pb 6s": 11, "Hg 5d": 2, "the rest": 49}, "shares_of_the_highest_filled_state_percent": {"O 2p": 82, "Hg 5d": 17, "the rest": 1}, "shares_of_the_lowest_empty_state_percent": {"O 2p": 34, "Pb 6s": 10, "Hg 5d": 2, "the rest": 54}}, "structure": {"cell": {"a": 6.113, "b": 3.423, "c": 6.447, "beta": 109.51}, "sites": [["K", "1a", 0, 0, 0], ["K", "1e", 0.5, 0.5, 0], ["Pb", "1f", 0, 0.5, 0.5], ["Hg", "1g", 0.5, 0, 0.5], ["O", "2m", 0.2089, 0, 0.7026], ["O", "2n", 0.2398, 0.5, 0.3144]], "relaxed_in": "r²SCAN", "starting_structure": "a calculated one from the Alexandria database"}, "ground_state": {"method": "r²SCAN", "program": "our DFT code", "energy_above_hull_meV_per_atom": 22, "magnetic_order": "none"}, "notes_on_the_results": {"notes": ["The highest energy at which K 3p holds most of the states is −12.27 eV, and the next band begins 4.35 eV above that.", "The rest of the states lies in shells that aren't named, such as most elements' outer s, or in no orbital, as between the atoms. At the conduction-band bottom it is so large that the named shells are a poor description. Most metals' empty p shells aren't projected on, so their neighbours' counts and shares take in part of that weight.", "The remaining notes are on the crystal's structure and ground state.", "At its size, the gap in r²SCAN is typically 20 to 40% too narrow, by our tests, and can be under half the real one."]}, "run_times": {"this_property": ["Our DFT code, r²SCAN single point with density of states (8 atoms, 225 k-points, 1,440-point k-mesh for the density of states): 21 s on 16 vCPUs (Intel Xeon)."]}}